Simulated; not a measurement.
{"formula": "SnTeSe", "space_group": "C2/m", "property": "spin–orbit splittings at the band edges", "method": {"name": "r²SCAN with spin–orbit coupling", "program": "dft", "known_error": "In our tests on 11 semiconductors with no atom heavier than tellurium, r²SCAN's split-off energies were typically 5% under the measured ones (in Carrier and Wei, arXiv:cond-mat/0403409), while its gaps are usually too narrow, and its spin splittings have had only one test against measurement (Sakano et al., arXiv:1205.3005)."}, "notes": ["The bands, and so the gap, were made self-consistent with spin–orbit coupling, with no atom moved."], "caution": "The crystal's structure or ground state is in some doubt; see the notes after the results.", "structure": {"cell": {"a": 14.709, "b": 3.996, "c": 6.862, "beta": 118.46}, "sites": [["Sn", "4i", 0.2519, 0, 0.2457], ["Te", "4i", 0.1119, 0, 0.4384], ["Se", "4i", 0.3684, 0, 0.0366]], "relaxed_in": "r²SCAN+rVV10", "starting_structure": "a calculated one from the Alexandria database"}, "values": {"r²SCAN_gap_without_the_coupling_eV": 0.08, "r²SCAN_gap_with_the_coupling_eV": 0.0}, "ground_state": {"method": "r²SCAN+rVV10", "program": "dft", "energy_above_hull_meV_per_atom": 40, "magnetic_order": "none"}, "notes_on_the_results": {"notes": ["With the coupling any gap is under 0.05 eV in this functional, so there are no band edges to tell of.", "HSE06 with the coupling keeps a gap, of 0.19 eV.", "The remaining notes are on the crystal's structure and ground state.", "In r²SCAN+rVV10, a gap as narrow as this crystal's is often half the real one, or less.", "Spin–orbit coupling takes the ground state's density of states at the Fermi level from 0.00 to 0.06 per eV per atom."]}, "run_times": {"this_property": ["r²SCAN single point, 3 runs (6 atoms): from 5 s (48 k-points) to 26 s (512 k-points) on 4 vCPUs (AMD EPYC), summing to 45 s.", "r²SCAN single point with band energies (6 atoms, 135 k-points, bands at 205 k-points): 10 s on 16 vCPUs (AMD EPYC).", "r²SCAN single point with band energies, 3 runs (6 atoms, 135 k-points): from 9 s (bands at 10 k-points) to 12 s (bands at 25 k-points) on 4 vCPUs (AMD EPYC), summing to 33 s.", "r²SCAN+SOC single point with band energies (6 atoms, 96 k-points, with a search for the band edges over many further k-points): 14 s on 16 vCPUs (AMD EPYC).", "Together these used 12 vCPU-minutes."]}}